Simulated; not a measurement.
{"molecule": "AlMe3(PMe3)", "what": "The cross section and rate for the ionisation of trimethyl(trimethylphosphine)aluminium by electrons, with its polarisability, in the gas", "formula": "C6H18AlP", "ligands": {"Me": "methyl", "PMe3": "trimethylphosphine"}, "about": "Each species is calculated as one molecule in vacuum, in its lowest form found. Molecules are chosen to fill series, and some have never been made.", "series": ["The ions of MMe3(PMe3), in the gas", "The ions of Al(PMe3)X3, in the gas", "The ions of AlMe3L (L neutral), in the gas"], "method": {"structure": "The lowest form found of the neutral, a singlet, from starts that the learned potential OrbMol-v2 proposed. It was relaxed in ωB97X-D3(BJ), in PySCF.", "cross_section": "The binary-encounter-Bethe (BEB) model of Kim and Rudd (Phys. Rev. A 50, 3954), a formula with no fitted constant, on the binding and kinetic energies of Hartree–Fock orbitals from PySCF 2.15.1. Those are in def2-TZVP. The level with the largest share (98%) of the orbital that ωB97X-D3(BJ)'s ion lacks is moved to ωB97M-V's vertical ionisation energy, as is any that lies above that, and the others keep Hartree–Fock's energies, which are often too deep. The rates depend strongly on those levels, so they're rougher than the peak. It's the total over all the ions that a collision gives, but leaves out excitation followed by autoionisation. Orbitals of like energies are listed together. Atoms beyond Ne have that basis uncontracted, and SBKJC core potentials, after Huo and Kim (Chem. Phys. Lett. 319, 576). Ionisation from those cores is left out.", "on_G₀W₀'s_levels": "The same sum, on ωB97X-D3(BJ)'s orbitals in that basis, with their binding energies from PySCF's G₀W₀ (density-fitted, by analytic continuation), and with no level moved. Each estimates a band of the photoelectron spectrum, without spin–orbit coupling, though beyond about 20 eV a real band often breaks up into satellites. Levels that DFT puts deeper than 40 eV only keep DFT's energies, and are marked so. A level's make-up is Löwdin's, in the free atoms' orbitals.", "dipole_and_polarisability": "ωB97M-V without its VV10 term, in PySCF, with all electrons in x2c-TZVPPall and diffuse functions. The polarisability is the electronic part alone, from the dipole in small static fields."}, "checks_against_measurements": ["On 13 measured peak cross sections of main-group molecules (etchants, CO2 and halides of Si, Ga, Ge and Sn), BEB on Hartree–Fock's levels is off by a mean of 1.54 Å² (20.6%), and it misses the limits that were set beforehand (20% in values, 50% in their differences, and 85% of those with the right sign). Its mean signed error is -9.8%, and its largest is 3.71 Å². Its differences between related molecules are 38% off, and 10 of the 11 that are clearly not zero have the right sign. On those 13, BEB on G₀W₀'s levels is off by 22.7%, and misses the limits too. On 7 more (alcohols, oxides of nitrogen and C2H2), which are too few to judge, the two are off by 12.5% and 20.6%, or 16.1% and 19.5% with a rough value for SiMe4.", "The rates, and the cross sections away from the peak, aren't checked.", "On 240 measured photoelectron bands up to 20 eV, of 50 small closed-shell molecules with no metal (matched in order), G₀W₀ is off by a mean of 0.24 eV (1.6%) and at most 1.0 eV, which passes the limit of 3% that was set beforehand. On 58 measured first bands of closed shells, many with heavy atoms, G₀W₀ is off by a mean of 0.15 eV (1.3%) and at most 0.5 eV, which passes the limit of 3% that was set beforehand. Radicals' aren't checked.", "On 16 measured polarisabilities (of hydrides, halides, three metallocenes and OsO4), ωB97M-V is off by a mean of 0.31 Å³ (3.6%), which passes the limit of 6% that was set beforehand, as do its trends. It had no case like this one, so this counts as unchecked."], "vertical_ionisation_energy_eV": {"ωB97M-V": 8.77, "PBE0-D3(BJ)": 8.43, "r²SCAN-D4": 8.21, "B2GP-PLYP-D3(BJ)": 8.74, "CCSD(T)": 8.89}, "Hartree–Fock_orbitals_[binding_eV,kinetic_eV,electrons]": [[9.8, 27.4, 4, "moved to the ionisation energy"], [10.0, 23.7, 2], [13.5, 26.7, 10], [13.6, 19.5, 2], [13.9, 23.7, 6], [15.4, 27.5, 2], [15.9, 26.2, 4], [16.6, 24.1, 4], [17.2, 22.2, 2], [20.5, 21.8, 2], [23.9, 31.5, 6], [26.3, 33.6, 4], [28.8, 24.6, 2], [304.9, 435.9, 12]], "BEB_cross_section_Å²": {"10 eV": 0.492, "12 eV": 1.6, "15 eV": 3.92, "20 eV": 9.64, "30 eV": 17.7, "50 eV": 23.9, "70 eV": 24.8, "100 eV": 23.7, "200 eV": 18.3, "500 eV": 10.5, "1000 eV": 6.27}, "its_peak": {"eV": 68, "Å²": 24.8}, "BEB_rate_coefficient_for_Maxwellian_electrons_m³_per_s": {"kT = 2 eV": {"value": 8.3e-16, "with_the_methods'_highest_and_lowest_ionisation_energies": [7.9e-16, 1.1e-15]}, "kT = 3 eV": {"value": 5.9e-15, "with_the_methods'_highest_and_lowest_ionisation_energies": [5.7e-15, 7e-15]}, "kT = 5 eV": {"value": 3.6e-14, "with_the_methods'_highest_and_lowest_ionisation_energies": [3.5e-14, 3.9e-14]}, "kT = 10 eV": {"value": 1.8e-13, "with_the_methods'_highest_and_lowest_ionisation_energies": [1.8e-13, 1.9e-13]}}, "on_G₀W₀'s_levels": {"G₀W₀_levels_[binding_eV,kinetic_eV,electrons,make-up]": [[9.1, 28.0, 4, "76% C 2p"], [9.5, 24.2, 2, "37% P 3p, 32% C 2p"], [12.7, 20.6, 2, "59% C 2p"], [12.7, 25.8, 6, "58% C 2p, 39% H 1s"], [12.7, 29.1, 4, "61% C 2p"], [13.0, 22.4, 2, "53% C 2p, 27% H 1s"], [13.0, 24.8, 4, "59% C 2p, 35% H 1s"], [14.4, 28.2, 2, "59% C 2p, 39% H 1s"], [14.9, 26.7, 4, "60% C 2p, 36% H 1s"], [15.6, 24.3, 4, "58% C 2p, 30% H 1s"], [16.0, 22.2, 2, "55% C 2p, 28% H 1s"], [18.5, 22.9, 2, "37% C 2p, 26% P 3s"], [20.9, 32.3, 6, "51% C 2s, 39% H 1s"], [23.2, 34.4, 4, "52% C 2s, 35% H 1s"], [25.0, 24.2, 2, "41% C 2s, 24% P 3s"], [279.0, 435.5, 12, "99% C 1s", "DFT's"]], "BEB_cross_section_Å²": {"10 eV": 0.428, "12 eV": 1.53, "15 eV": 4.62, "20 eV": 11.1, "30 eV": 20.0, "50 eV": 26.4, "70 eV": 27.2, "100 eV": 25.8, "200 eV": 19.8, "500 eV": 11.2, "1000 eV": 6.73}, "its_peak": {"eV": 66, "Å²": 27.2}, "BEB_rate_coefficient_for_Maxwellian_electrons_m³_per_s": {"kT = 2 eV": 8.7e-16, "kT = 3 eV": 6.6e-15, "kT = 5 eV": 4.1e-14, "kT = 10 eV": 2e-13}, "agreement": "Its first level, at 9.07 eV, is 3% above ωB97M-V's vertical ionisation energy. Its peak is 10% above that on Hartree–Fock's levels, and its rate at kT = 3 eV is 11% above theirs."}, "in_ωB97M-V": {"dipole_moment_D": 5.24, "mean_polarisability_Å³": 19.6}, "atoms_in_ωB97X-D3(BJ)_Å": "Al 0.000 0.000 0.000; C 0.973 -1.353 -1.075; H 0.664 -2.378 -0.802; H 0.785 -1.251 -2.159; H 2.067 -1.309 -0.925; C -1.915 0.291 -0.426; H -2.319 1.211 0.035; H -2.538 -0.542 -0.053; H -2.103 0.358 -1.513; C 0.551 0.221 1.892; H 1.647 0.284 2.012; H 0.116 1.123 2.359; H 0.221 -0.636 2.507; C 0.368 3.582 -0.167; P 0.953 2.052 -0.952; C 0.599 2.292 -2.718; C 2.764 2.157 -0.841; H -0.727 3.635 -0.259; H 0.619 3.554 0.903; H 0.817 4.477 -0.625; H 0.994 1.434 -3.282; H -0.491 2.321 -2.862; H 1.045 3.221 -3.104; H 3.062 2.097 0.216; H 3.148 3.092 -1.277; H 3.204 1.299 -1.369", "run_times": ["ωB97X-D3(BJ) relaxations of a neutral species, with its vibrations, and its single points in four functionals and with spin–orbit coupling, and its ions at that structure, its Hartree–Fock orbitals and its dipole in small fields, in PySCF (26 atoms): 1,311 s on 8 vCPUs (AMD EPYC).", "ωB97X-D3(BJ) single points of a neutral and its cation, with the neutral's Hartree–Fock orbitals and G0W0 levels, in PySCF (26 atoms): 295 s on 8 vCPUs (Intel Xeon)."]}